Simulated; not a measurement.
{"material": "amorphous Ta₉₃Si₇ oxide", "nominal_atomic_percent": {"O": 71.14, "Si": 2.02, "Ta": 26.84}, "how_its_cells_were_made": "The learned potential PET-MAD-S 1.6 cooled 6 melts of about 97 atoms (starting temperature 4400 to 4500 K) at 96 to 98 K/ps, with its pressure corrected to DFT's, to 45% of their starting temperature, and then to 300 K in a few ps. VASP, in r²SCAN+rVV10 without spin, then relaxed each glass's atoms and volume at 0 K. Springs kept the hot anions from pairing. So fast a quench leaves more disorder than a real glass has, and the composition may really crystallise or unmix.", "cell": "Number 3 of 6. One cell's values scatter about the glass's.", "atoms_in_the_cell": {"O": 69, "Si": 2, "Ta": 26}, "structure": {"method": "A learned potential's quench, last relaxed in r²SCAN+rVV10 by our DFT code.", "cubic_cell_side_angstrom": 11.147, "positions_angstrom": {"O": [[8.79, 4.94, 9.21], [9.93, 9.13, 7.27], [1.27, 7.47, 6.61], [3.43, 3.18, 5.84], [5.96, 6.51, 11.04], [4.15, 3.09, 3.36], [7.5, 10.38, 4.15], [1.01, 8.59, 8.87], [9.27, 0.27, 5.77], [5.59, 8.15, 8.92], [7.28, 8.19, 1.8], [7.54, 1.09, 8.4], [3.67, 8.51, 6.59], [8.65, 10.84, 0.8], [4.96, 10.58, 7.55], [7.94, 6.11, 3.27], [6.16, 7.07, 6.31], [3.52, 11.05, 2.02], [9.67, 7.84, 9.73], [8.63, 8.18, 4.8], [0.43, 1.78, 5.54], [1.18, 10.69, 6.85], [6.2, 0.64, 10.64], [10.91, 9.95, 11.03], [4.32, 9.22, 11.02], [1.12, 9.19, 1.82], [7.11, 9.7, 6.87], [10.7, 5.87, 8.17], [4.89, 2.16, 8.2], [10.64, 6.88, 0.99], [0.94, 6.2, 10.15], [3.28, 6.88, 9.05], [0.07, 1.23, 0.73], [3.78, 1.01, 10.65], [8.46, 5.93, 0.26], [6.22, 4.34, 4.58], [10.84, 4.62, 5.82], [9.13, 2.79, 4.79], [1.99, 2.18, 8.0], [7.66, 3.99, 7.17], [3.56, 5.48, 4.29], [7.31, 4.18, 1.41], [2.14, 4.99, 7.62], [1.67, 3.72, 4.01], [8.6, 10.09, 9.43], [6.56, 3.45, 9.99], [8.84, 2.17, 10.73], [0.91, 0.19, 3.01], [10.31, 2.85, 7.72], [5.09, 2.92, 1.02], [10.31, 4.23, 11.07], [6.64, 1.33, 5.65], [1.12, 8.83, 4.33], [1.9, 3.58, 1.01], [1.65, 6.5, 2.66], [8.56, 5.79, 5.84], [9.79, 9.14, 2.48], [9.3, 0.5, 2.94], [6.19, 10.58, 1.75], [3.48, 6.73, 0.76], [10.59, 3.41, 2.69], [5.39, 5.64, 2.34], [10.77, 0.31, 8.77], [6.91, 2.07, 3.11], [3.64, 8.37, 3.08], [3.01, 10.42, 4.89], [3.68, 3.86, 9.68], [10.4, 6.58, 3.9], [4.98, 4.74, 7.25]], "Si": [[3.21, 3.89, 4.41], [8.9, 6.62, 4.47]], "Ta": [[2.34, 10.11, 3.19], [10.19, 6.17, 10.25], [4.71, 10.87, 0.59], [3.38, 3.64, 7.7], [4.82, 2.6, 10.35], [0.11, 7.6, 2.52], [9.55, 4.51, 7.31], [10.55, 9.53, 9.22], [1.48, 6.7, 8.36], [4.44, 7.39, 10.43], [7.88, 9.93, 2.36], [6.04, 0.92, 7.35], [11.07, 3.29, 4.56], [8.04, 0.5, 10.22], [0.23, 3.09, 1.02], [0.48, 1.32, 7.41], [5.44, 8.65, 7.19], [3.51, 6.6, 2.68], [10.78, 10.74, 1.63], [6.49, 5.15, 6.22], [5.86, 3.55, 2.73], [8.73, 9.63, 6.0], [1.92, 9.17, 6.04], [7.09, 6.33, 1.54], [8.16, 3.94, 10.79], [8.2, 1.25, 4.36]]}}, "density": {"method": "The volume that VASP's r²SCAN+rVV10 gave after the learned potential's quench.", "known_error": "It was 4% from the measured density (root mean square) in 45 oxide glasses and dense films.", "g_per_cm3": 7.03}, "thermal_conductivity": {"method": "Calculated by the harmonic theory of Allen and Feldman, in r²SCAN+rVV10 without spin, by our plane-wave PAW DFT code. That relaxed the cell's atoms again at its volume, to 0.003 eV/Å, and found its force constants by perturbation theory, at 500 eV and Γ. They were interpolated to 4×4×4 wavevectors, with the long-ranged forces of the Born charges. A mode's diffusivity sums its couplings to the others by the heat flux, and we gave that sum's delta function a Gaussian's standard deviation of 1.1 meV, which is four spacings of the lower half of the modes. The modes have Bose–Einstein statistics, and the structure is frozen at every temperature. Anharmonicity, the long free paths of sound waves, any electrons' heat and a film's interfaces are left out.", "known_error": "It usually reads low, and it failed its check on films. For about 55 bulk oxide glasses at room temperature, it gave a median 0.8 of the measured value, and 0.65 to 1.1 for eight in ten. About a quarter of those were measured as diffusivities, which we multiplied by our own heat capacities. For 19 oxide and nitride films the median was 0.8 too, but that range was 0.5 to 1.6, and it predicted the changes between one laboratory's films no better than assuming none. In–Zn and In–Ga–Zn oxides read 0.45 to 0.75, and no oxide of Hf or Zr could be checked. Other temperatures are nearly unchecked, and the cold values can be much lower still, as Si₃N₄'s was at 100 K.", "cautions": ["Some of these results are doubtful; see the notes after them."], "at_300_k_w_per_m_k": 0.616, "along_x_y_and_z_at_300_k_w_per_m_k": [0.589, 0.632, 0.626], "by_temperature_w_per_m_k": {"100 K": 0.332, "150 K": 0.44, "200 K": 0.516, "250 K": 0.573, "300 K": 0.616, "400 K": 0.674, "500 K": 0.709, "600 K": 0.732}, "notes_on_the_results": {"cautions": ["In this cell, some interpolated modes away from Γ are imaginary, and are left out."]}}, "dielectric_response": {"method": "Perturbation theory in r²SCAN+rVV10 by our DFT code, on a shifted 2×2×2 mesh, with the ions' part from the harmonic modes at Γ. One soft mode can dominate that part in a cell.", "known_error": "These weren't themselves checked against measurements. In 356 oxide cells both constants were a median 2% above those of a method in VASP, whose static constant erred by about 25% against measured oxides. That one was 1.6 to 1.8 times too high for five of nine films with much La or Zr, and only 0.4 to 0.6 of the four highest measured constants, those of Nb₂O₅, SrTa₂O₆, LaLuO₃ and a bismuth borate.", "electronic_dielectric_constant": 4.07, "static_dielectric_constant": 17.4, "mean_born_charges_e": {"O": -2.44, "Si": 4.2, "Ta": 6.16}}, "run_times": ["r²SCAN+rVV10 relaxation, perturbation theory with a field and Allen–Feldman sums in our DFT code (97 atoms): 557 s on 16 vCPUs (AMD EPYC)."]}